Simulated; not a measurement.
{"formula": "Li4PbCoO6", "space_group": "C2", "property": "magnetic ground state among collinear orders", "method": {"name": "r²SCAN+U (U = 2.3 eV on Co)", "program": "dft", "known_error": "On oxides and halides with a U in our tests, it told rightly whether a magnet has a net moment or is an antiferromagnet in 158 of 184, missed measured ordered moments by 0.3 μB on average, and gave an order to 10 of 11 that really have none. Its competing phases and elements may have used any of our builds. Put on one zero, their energies agreed within 0.13 meV per atom in nine of ten, but about one magnetic run in fifty ended in another state."}, "notes": ["The moments are spins alone, and a site's is that within a sphere whose radius is about 0.4 of its atom's shortest bond.", "A label such as O2 counts that element's sites, in the structure's order.", "The values with spin–orbit coupling rest on a further run, with no atom moved and the spins started along c. All the others leave it out.", "In our tests on oxides, the gap in r²SCAN with a U missed measured ones by 0.5 eV on average, and was about as often too wide as too narrow."], "caution": "Some of these results are doubtful; see the notes after them.", "values": {"magnetic_order": "antiferromagnetic", "kind_of_order_is_decided_in_this_method": true, "net_moment_μB_per_formula_unit": 0.0, "site_moments_μB": {"Co": [1.06, -1.06], "O2": [0.03, -0.03]}, "with_spin_orbit": {"sizes_of_spin_moments_μB": {"Co": 1.06}}, "without_it_on_the_same_k_points": {"sizes_of_spin_moments_μB": {"Co": 1.06}}, "list_of_orders": [{"order": "the ground state's order (spins opposed in none of the Co–Co pairs at 5.07 Å, all at 5.18 Å and half at 5.27 Å)", "energy_meV_per_magnetic_atom": -1.0}, {"order": "spins opposed in none of the Co–Co pairs at 5.07 Å, none at 5.18 Å and all at 5.27 Å", "energy_meV_per_magnetic_atom": -0.9}, {"order": "spins opposed in all of the Co–Co pairs at 5.07 Å, none at 5.18 Å and all at 5.27 Å", "energy_meV_per_magnetic_atom": -0.8}, {"order": "spins opposed in all of the Co–Co pairs at 5.07 Å, all at 5.18 Å and half at 5.27 Å", "energy_meV_per_magnetic_atom": -0.8}, {"order": "parallel spins", "energy_meV_per_magnetic_atom": 0}]}, "structure": {"cell": {"a": 5.179, "b": 9.178, "c": 5.069, "beta": 108.09}, "sites": [["Li", "2a", 0, 0, 0], ["Li", "2a", 0, 0.2827, 0], ["Li", "2a", 0, 0.6147, 0], ["Li", "2b", 0, 0.4688, 0.5], ["Pb", "2b", 0, 0.8033, 0.5], ["Co", "2b", 0, 0.1335, 0.5], ["O", "4c", 0.2298, 0.1333, 0.2739], ["O", "4c", 0.2164, 0.2793, 0.7316], ["O", "4c", 0.2201, 0.9866, 0.7323]], "relaxed_in": "r²SCAN+U (U = 2.3 eV on Co)", "starting_structure": "a calculated one from the Open Quantum Materials Database"}, "ground_state": {"method": "r²SCAN+U", "program": "dft", "energy_above_hull_meV_per_atom": 30}, "notes_on_the_results": {"notes": ["By their coarse meshes of k-points, the list's energies can be several meV off.", "Spins are parallel out to 5.07 Å, and opposed in all of the Co–Co pairs at 5.18 Å and in half at 5.27 Å. The spins form alternating (110) layers, 4.3 Å apart.", "This is the lowest state found from 11 collinear starts. The list's distances and energies, per Co, are from rougher runs with fewer k-points, on the structure relaxed from parallel spins. With the full k-points, and relaxed only where that promised a gain, this state lies 1.0 meV per Co below parallel spins. Relaxing this order promised next to no gain, so its structure is the one to which the parallel start relaxed. The list leaves out further states, from +0.3 up.", "The electrons with a U may settle in several states, and this is the lowest that a search found in this cell. A run that starts from free atoms' orbitals, with high parallel spins, ends instead in a metal with moments of 2.5 μB. That lies 78 meV per atom above the lowest state that a search of the orbitals finds, with both on a starting guess that a learned potential had relaxed and DFT hadn't."]}}